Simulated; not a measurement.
{"formula": "PbPuTiO6", "space_group": "P-31c", "property": "pair of antisites", "of": {"defect": "two of Pb, Pu and Ti on each other's sites", "charge": 0}, "method": {"name": "r²SCAN supercell, relaxed in a fixed cell", "program": "dft", "known_error": "It wasn't checked against measurement; in our tests larger cells changed it by up to 0.52 eV, and may change it by more where the two atoms aren't neighbours or leave their sites."}, "notes": ["Only the neutral defect was calculated, though in a crystal with a gap a charged one may cost less.", "The values leave out spin–orbit coupling.", "The remaining notes are on the crystal's structure and ground state.", "A partly filled 5f shell has several states in r²SCAN, and a calculation can end in one that is up to 0.1 eV per atom above the lowest, with another gap and another ranking of the magnetic orders.", "r²SCAN puts the filled 5f levels of plutonium too high and the empty ones too low, so the real gap may be much wider than r²SCAN's, as it was by 1.5 to 2 eV in our tests of three dioxides.", "With spin–orbit coupling a gap in r²SCAN is usually too narrow, so it needn't be nearer the real one than the gap without.", "r²SCAN can choose the wrong magnetic order, or give one to a crystal that really has none."], "caution": "The crystal's structure or ground state is in some doubt; see the notes after the results.", "values": {"energy_to_exchange_two_nearby_atoms_eV": null}, "structure": {"cell": {"a": 5.409, "c": 10.518}, "sites": [["Pb", "2b", 0, 0, 0], ["Pu", "2c", "1/3", "2/3", 0.25], ["Ti", "2d", "2/3", "1/3", 0.25], ["O", "12i", 0.0121, 0.3821, 0.6472]], "relaxed_in": "r²SCAN", "starting_structure": "a calculated one from the Alexandria database"}, "ground_state": {"method": "r²SCAN", "program": "dft", "energy_above_hull_meV_per_atom": 95, "magnetic_order": "ferromagnetic", "kind_of_order_is_decided_in_this_method": false}, "notes_on_the_results": {"notes": ["Its energy isn't settled. The relaxation of one of its forms didn't finish, and that may lie lower than the rest. The crystal itself has a lower form, into which the defect lets it relax. With both atoms back on their own sites, the supercell of 72 atoms relaxes to 27 meV per atom under the crystal, or 1.97 eV in all. There Ti has moved furthest, by 0.42 Å, and to within 0.1 Å the space group is P2_1/c. In a supercell of 72 atoms that repeats every 10.5 Å, the calculation gave 0.59 eV for the exchange of Pu–Ti (3.12 Å). The swap is set against the supercell relaxed without it, which lies 1.97 eV under the undistorted crystal. A lone swap's energy in this crystal may be very different, so nothing here counts as a value. A learned potential (PET-OMat) finds the crystal itself ready to distort, as DFT does, so DFT started from the undistorted crystal. Other minima weren't looked for, and one may be lower.", "The remaining notes are on the crystal's structure and ground state.", "The ground state's moments on plutonium are the spins alone, without the orbital moments that spin–orbit coupling brings. The real moments on plutonium, and their order, may be quite different, or they may vanish.", "The magnetic order is undecided, since the lowest states are too close to rank with confidence.", "The gap depends on the order: in r²SCAN and on the same k-points, another state, with opposed spins and no net moment, has a gap that is 0.07 eV wider."]}, "run_times": {"this_property": ["The learned potential PET-OMat, relaxations of a supercell with an antisite pair (72 atoms, 3 defect positions): 38 s on 16 vCPUs (Intel Xeon).", "r²SCAN relaxation in a fixed cell, 3 runs (72 atoms, 12 k-points, spin-polarised): from 44 min (15 steps) to 1.7 h (13 steps) on 16 vCPUs, summing to 3.6 h.", "r²SCAN single point, 7 runs (spin-polarised): from 17 s (18 atoms, 256 k-points) to 29 min (72 atoms, 4×4×4 k-mesh) on 16 vCPUs (AMD EPYC), summing to 62 min.", "r²SCAN single point (18 atoms, 48 k-points, spin-polarised): 59 s on 4 vCPUs (Intel Xeon).", "r²SCAN relaxation in a fixed cell, with its SCF unconverged (72 atoms, 12 k-points, spin-polarised, 2 steps): 25 min on 16 vCPUs (AMD EPYC).", "r²SCAN relaxation in a fixed cell, unfinished (72 atoms, 12 k-points, spin-polarised): 5.0 h on 32 vCPUs (Intel Xeon).", "Together these used 240 vCPU-hours.", "Its runs, timed or not, include those on the perfect crystal."]}}